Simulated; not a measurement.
{"formula": "TiRhPtCu", "space_group": "Pmmm", "property": "Bader charges", "method": {"name": "r²SCAN, with Bader's analysis of the density", "program": "our DFT code", "known_error": "In our tests on over 100 crystals, our DFT code's and VASP's mean charges of an element differed by 0.01 e in the median, and by about 0.3 e at most, in perchlorates, where our DFT code's match a calculation with all the electrons."}, "notes": ["A Bader charge is not an oxidation state: in a salt it's usually smaller, and in an alloy it also counts how the atoms share the space.", "Our own script averages the atoms' charges, and gives any maximum of the density on a bond between two like atoms of a non-metal or metalloid to those atoms.", "Electrons between the atoms, as in an electride, count as an atom's unless the density has a maximum there.", "The values leave out spin–orbit coupling."], "values": {"mean_charges_e": {"Ti": 1.59, "Rh": -0.63, "Pt": -1.04, "Cu": 0.08}, "mean_basin_volumes_Å3": {"Ti": 8.9, "Rh": 16.4, "Pt": 18.8, "Cu": 11.1}}, "structure": {"cell": {"a": 3.523, "b": 3.874, "c": 4.044}, "sites": [["Ti", "1a", 0, 0, 0], ["Rh", "1f", 0.5, 0.5, 0], ["Pt", "1d", 0.5, 0, 0.5], ["Cu", "1g", 0, 0.5, 0.5]], "relaxed_in": "r²SCAN", "starting_structure": "a calculated one from the Alexandria database"}, "ground_state": {"method": "r²SCAN", "program": "our DFT code", "energy_above_hull_meV_per_atom": 0, "magnetic_order": "none"}, "run_times": {"this_property": ["Our DFT code, r²SCAN single point with Bader charges (4 atoms, 3,744 k-points): 41 s on 4 vCPUs (AMD EPYC)."]}}